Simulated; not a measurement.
{"formula": "V2Fe3Ge2", "space_group": "R3m", "property": "electric field gradients and quadrupole couplings", "method": {"name": "r²SCAN", "program": "dft", "known_error": "In our tests on 74 crystals, 83 quadrupole couplings of various elements lay typically 10% from the measured ones, and within 25% four times in five, though small ones can be far off."}, "notes": ["The gradients are for atoms at rest. Vzz is the tensor's principal value of largest size. A coupling is the size of eQVzz/h, for the isotope's tabulated quadrupole moment Q (Stone, IAEA, INDC(NDS)-0833, 2021). A site's number counts its element's sites in the structure's order.", "The remaining notes are on the crystal's structure and ground state.", "r²SCAN puts the magnetic metals Cr, Fe and Co too low in energy beside many of their compounds, so one that has been made can seem unstable, most of all where that element is among its competing phases.", "In an intermetallic compound, boride, carbide or silicide of a transition metal, the gap in r²SCAN can be too wide as well as too narrow."], "values": {"sites": {"V1": {"Vzz_1e21_V_per_m2": -5.15, "asymmetry": 0.0, "Vzz_axis": "along c (towards a neighbouring Fe)", "isotope": "51V", "quadrupole_coupling_size_MHz": 6.48, "highest_NQR_line_MHz": 1.39}, "V2": {"Vzz_1e21_V_per_m2": 4.5, "asymmetry": 0.0, "Vzz_axis": "along c (towards a neighbouring Fe)", "isotope": "51V", "quadrupole_coupling_size_MHz": 5.66, "highest_NQR_line_MHz": 1.21}, "Fe1": {"Vzz_1e21_V_per_m2": 1.33, "asymmetry": 0.0}, "Fe2": {"Vzz_1e21_V_per_m2": 0.154, "asymmetry": 0.0}, "Fe3": {"Vzz_1e21_V_per_m2": -0.95, "asymmetry": 0.0}, "Ge1": {"Vzz_1e21_V_per_m2": 5.99, "asymmetry": 0.0, "isotope": "73Ge", "quadrupole_coupling_size_MHz": 28.4, "highest_NQR_line_MHz": 4.73}, "Ge2": {"Vzz_1e21_V_per_m2": -3.41, "asymmetry": 0.0, "isotope": "73Ge", "quadrupole_coupling_size_MHz": 16.2, "highest_NQR_line_MHz": 2.69}}}, "structure": {"cell": {"a": 3.95, "c": 19.142}, "sites": [["V", "3a", 0, 0, 0], ["V", "3a", 0, 0, 0.4904], ["Fe", "3a", 0, 0, 0.1226], ["Fe", "3a", 0, 0, 0.6177], ["Fe", "3a", 0, 0, 0.8707], ["Ge", "3a", 0, 0, 0.2522], ["Ge", "3a", 0, 0, 0.7414]], "relaxed_in": "r²SCAN", "starting_structure": "a calculated one from the Open Quantum Materials Database"}, "ground_state": {"method": "r²SCAN", "program": "dft", "energy_above_hull_meV_per_atom": 86, "magnetic_order": "none"}, "notes_on_the_results": {"notes": ["By Löwdin's projections, V1's d orbitals hold 3.90 electrons, and dxy + dx²−y² − (dxz + dyz)/2 − dz² is −0.11, with z along the axis of Vzz; V2's d orbitals hold 3.92 electrons, and dxy + dx²−y² − (dxz + dyz)/2 − dz² is +0.08, with z along the axis of Vzz. These counts move charge from anions to cations, so they compare only between sites with like neighbours, and to about 0.03 electron. A positive imbalance makes Vzz more positive, but uneven p orbitals, which aren't counted, often outweigh it."]}, "run_times": {"this_property": ["r²SCAN single point with electric field gradients (7 atoms, 500 k-points): 21 s on 4 vCPUs (AMD EPYC).", "r²SCAN single point (7 atoms, 500 k-points): 24 s on 4 vCPUs (AMD EPYC).", "Together these used 3.0 vCPU-minutes."]}}